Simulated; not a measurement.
{"formula": "BI3", "space_group": "P6_3/m", "property": "band gap", "method": {"name": "HSE06, without phonons or spin–orbit coupling, but for the values that name the coupling", "program": "dft", "known_error": ""}, "notes": ["HSE06's band edges were sought on its k-mesh, at points where the ground state's bands lie at or near their edges, and where its own levels pointed to a narrower gap. So a place that symmetry doesn't fix is usually taken from those bands, and is only rough.", "The change that spin–orbit coupling makes to the gap is from HSE06 made self-consistent with it.", "Coordinates of k are in the reciprocal axes of the conventional cell."], "structure": {"cell": {"a": 6.982, "c": 7.19}, "sites": [["B", "2c", "1/3", "2/3", 0.25], ["I", "6h", 0.0388, 0.3545, 0.25]], "relaxed_in": "r²SCAN+rVV10", "starting_structure": "a measured one from the Crystallography Open Database"}, "values": {"band_gap_eV": 3.55, "gap_type": "indirect", "valence_top_at": "K", "conduction_bottom_at": "near k = (0, 0, 0.33)", "least_direct_gap_eV": 3.73, "least_direct_gap_at": "near k = (0, 0, 0.33)", "band_gap_with_spin_orbit_eV": 3.37, "least_direct_gap_with_spin_orbit_eV": 3.44}, "ground_state": {"method": "r²SCAN+rVV10", "program": "dft", "energy_above_hull_meV_per_atom": 0, "band_gap_eV": 2.88, "band_gap_with_spin_orbit_eV": 2.74, "magnetic_order": "none"}, "run_times": {"this_property": ["HSE06 single point with band energies, 2 runs (8 atoms): 9 s (3×3×3 k-mesh, bands at 1 k-point) and 18 s (4×4×4 k-mesh, bands at 4 k-points) on 16 vCPUs (AMD EPYC).", "HSE06+SOC single point with band energies (8 atoms, 3×3×3 k-mesh, bands at 1 k-point): 72 s on 16 vCPUs (AMD EPYC).", "Together these used 26 vCPU-minutes."]}}